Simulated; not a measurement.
{"film": "amorphous Nb₂O₅", "guest": "Li", "method": "Plane-wave PAW DFT in our DFT code, at Γ, in fixed periodic cells with one added atom of the guest. Many starts were proposed by a learned potential, and r²SCAN found every structure here, with a cutoff of 330 eV, coarse grids and a held total spin. Energies are single points at those structures, with a free spin and the program's search for lower electronic states, in r²SCAN, r²SCAN+rVV10 and PBEsol at 570 eV, and in HSE06 and DD-PBE0 at 510 eV. (The cutoffs are smooth, and the program's warnings quote their upper ends, 10% higher.) Another method may prefer another site, spin or path than r²SCAN's. DD-PBE0 is PBE0 with 1/ε∞ of exact exchange, here 0.21. A full shell with a wide gap was tested for a magnetic state only in r²SCAN. There is no spin–orbit coupling, and no thermal or zero-point term. A cell's highest filled and lowest empty Kohn–Sham levels are given where they lie at the guest, shifted for its images, which can put them outside the gap.", "cells": "The film is modelled by 6 periodic cells, with no surface, which were chosen from 8 for a low energy and a wide gap. First the learned potential PET-MAD-S 1.6 quenched them from the melt at a median rate of about 60 K/ps, with springs to keep hot anions from pairing. r²SCAN, in an earlier build of our DFT code, then aged each by keeping whichever of over 100 local disturbances lowered it, and r²SCAN+rVV10 relaxed it to zero stress. This record uses 2 of them.", "check_against_measurements": "We found no measured energy of solution or charge level to check these against. Ten ions' bonds in silica, two silicate glasses and As₂Se₃ were a mean of 3.7% from those in X-ray absorption, and mostly too long, which missed our mark of 3%. The measured ions have compensating charges nearby, which these lack, and six are in a glass of another composition.", "known_errors": "Cells scatter by a median 0.14 eV, and in 10 trials another seed's first search moved the stablest energy by a mean of 0.15 eV (each about 6% of a typical one), and at worst by 0.65 eV. In cells four times as large, 9 energies at charge +1 moved by a mean of 0.02 eV (about 1%), 16 at +2 by 0.10 eV (2%), and 10 at higher charges by 0.25 eV (5%), and at worst by 0.53 eV. About a tenth of charged sites have a potential that is centred away from the guest, and can be further off. VASP's r²SCAN, at the same structures, differed from 21 energies of solution by a mean of 0.04 eV (1.5%). A search twice as hard found a site over 0.1 eV lower for 16 of 81 charges, and ended that much higher for 3. Real films have rarer and deeper sites, and other defects, than a few small cells do, and their density may differ.", "film_alone": {"atoms_in_a_cell": {"Nb": 30, "O": 75}, "density_g_per_cm3": 4.68, "r²SCAN_permittivity_at_Γ_as_a_median_of_three_cells": {"static": 28.26, "optical": 4.8}, "gap_at_Γ_eV": {"r²SCAN": 3.12, "r²SCAN+rVV10": 3.12, "PBEsol": 2.72, "HSE06": 4.12, "DD-PBE0": 4.53}}, "definitions": "An energy of solution is that of moving one atom from its own crystal (bcc Li, relaxed in each semilocal method on a dense mesh), or from the vacuum, to the lowest site found in a cell. Any electrons go to or from the middle of that method's gap. A real contact sets another Fermi level, and each eV higher adds the charge × 1 eV, so a negative energy needn't mean that the metal dissolves. A charge is the whole cell's, and needn't be the guest's oxidation state. Its images are corrected by Kumagai and Oba's scheme. Charges from 0 to +1 were tried. A learned potential relaxed over 100 starts in a cell, in its voids and its bonds, and at each charge r²SCAN relaxed the lowest few and some others. The guest replaces no atom, so a slow reaction with the film could end lower. A charge has values only if r²SCAN leaves no loose electron, hole or spin in the film in at least half of the cells, though the film's own bonds may take up or give a pair of electrons. A level under 0 or over the gap lies in a band. Two of the film's atoms count as bonded up to 0.33 Å over their covalent radii's sum, unless both are Si, Ge, B or P and they share two or more N, O or C neighbours. A bond is listed as broken or made only if their distance also changes by over 0.5 Å, and a metal's contacts with metals, Si or Ge aren't listed.", "stablest_charge_at_mid-gap": {"r²SCAN": "+1", "r²SCAN+rVV10": "+1", "PBEsol": "+1", "HSE06": "+1", "DD-PBE0": "+1"}, "its_mean_energy_of_solution_eV": {"from_its_crystal": {"r²SCAN": -3.72, "r²SCAN+rVV10": -3.77, "PBEsol": -3.44}, "from_the_free_atom": {"r²SCAN": -5.3, "r²SCAN+rVV10": -5.39, "PBEsol": -5.12, "HSE06": -5.39, "DD-PBE0": -5.33}}, "references'_moments_μB": {"the_free_atom": 1.0}, "methods_agree_on": {"the_sign_from_its_crystal": true, "the_sign_from_the_free_atom": true}, "by_charge": {"+1": {"mean_from_its_crystal_eV": {"r²SCAN": -3.72, "r²SCAN+rVV10": -3.77, "PBEsol": -3.44}, "mean_from_the_free_atom_eV": {"r²SCAN": -5.3, "r²SCAN+rVV10": -5.39, "PBEsol": -5.12, "HSE06": -5.39, "DD-PBE0": -5.33}, "r²SCAN_lowest_sites": {"cell 1": {"from_its_crystal_eV": -3.67, "charge_correction_in_that_eV": 0.06, "film's_bonds_changed": {"broken": {"Nb–O": 1}}, "neighbours_Å": "O 1.94, O 1.95, O 2.03, O 2.15", "guest's_Bader_charge_e": 0.92, "cell's_moment_μB": 0, "atoms_within_3.6_Å_of_the_guest_xyz": "O 1.38 0.60 -1.22; O 0.15 -0.61 1.85; O -0.42 1.76 0.93; O -2.08 -0.36 0.42; O -0.97 1.85 -1.86; Nb -1.39 -1.81 1.97; Nb -0.34 1.00 2.82; O -0.68 -2.93 0.69; Nb -1.52 2.76 -0.20; Nb 0.68 1.45 -2.78; O 3.33 0.49 0.99; O 2.11 -1.85 -2.25"}, "cell 2": {"from_its_crystal_eV": -3.77, "charge_correction_in_that_eV": 0.05, "film's_bonds_changed": "none", "neighbours_Å": "O 1.99, O 2.00, O 2.02, O 2.03", "guest's_Bader_charge_e": 0.91, "cell's_moment_μB": 0, "atoms_within_3.6_Å_of_the_guest_xyz": "O -0.83 -0.76 1.65; O -0.23 1.69 1.04; O -0.85 0.02 -1.83; O 1.05 -1.71 0.34; O -2.99 0.24 0.24; Nb -0.76 0.86 2.82; Nb -2.70 -0.18 -1.63; Nb -0.56 -2.59 1.75; O -2.55 -2.08 -1.01; Nb 2.59 -2.06 1.20; Nb 0.45 3.44 0.68; O 0.13 3.35 -1.29; O 1.45 1.66 -2.84"}}}}, "charges_with_no_value": {"0": "In r²SCAN an electron lies in the film, away from the guest, in most or all of the cells."}, "run_times": ["the guest's starting places, by geometry alone, 2 runs: 7 to 9 s each on 4 vCPUs (AMD EPYC).", "relaxations with a learned potential, and not DFT, 8 runs (106 atoms): 7 to 18 s each on one shared H100.", "relaxations at each charge, in r²SCAN at the searches' cutoff, in our DFT code, 2 runs (106 atoms): 629 to 709 s each on 8 vCPUs (AMD EPYC).", "single points in r²SCAN, then r²SCAN+rVV10, then PBEsol, with the search for lower states, in our DFT code, 4 runs (105 to 106 atoms): 90 to 334 s each on 8 vCPUs (AMD EPYC, Intel Xeon).", "single points in HSE06, then DD-PBE0, with the search for lower states, in our DFT code, 3 runs (105 to 106 atoms): 14 to 19 s each on one H200.", "single points in HSE06, then DD-PBE0, with the search for lower states, in our DFT code (106 atoms): 199 s on 16 vCPUs (AMD EPYC).", "relaxations of the film with the guest taken out, in r²SCAN at the searches' cutoff, in our DFT code, 2 runs (105 atoms): 45 to 47 s each on 4 vCPUs (AMD EPYC).", "the free atom in r²SCAN, in our DFT code (1 atoms): 29 s on 8 vCPUs (AMD EPYC).", "the free atom in r²SCAN+rVV10, in our DFT code (1 atoms): 35 s on 8 vCPUs (AMD EPYC).", "the free atom in PBEsol, in our DFT code (1 atoms): 17 s on 8 vCPUs (AMD EPYC).", "the free atom in HSE06, in our DFT code (1 atoms): 22 s on 8 vCPUs (AMD EPYC).", "the free atom in DD-PBE0, in our DFT code (1 atoms): 30 s on 8 vCPUs (AMD EPYC).", "the guest's own crystal, relaxed in r²SCAN, in our DFT code (1 atoms): 8 s on 8 vCPUs (AMD EPYC).", "the guest's own crystal, relaxed in r²SCAN+rVV10, in our DFT code (1 atoms): 10 s on 8 vCPUs (AMD EPYC).", "the guest's own crystal, relaxed in PBEsol, in our DFT code (1 atoms): 7 s on 8 vCPUs (AMD EPYC)."]}